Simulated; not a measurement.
{"formula": "SrIrPtSn2", "space_group": "P4/nmm", "property": "surface energy and work function", "of": {"face": "(1 0 1)", "termination": "half a plane of Sr, with PtSn at 1.04 Å beneath it as cut"}, "method": {"name": "r²SCAN on a slab", "program": "dft", "known_error": "In our r²SCAN tests, work functions were 0.2 eV too low on average and up to 0.7 (37 faces of 16 crystals), and five elements' mean surface energies within 21% of measurement; compounds' are untested."}, "notes": ["The surface stress is rough: in our test on one face of a metal, it went from 0.8 to 1.9 N/m with the mesh and the thickness.", "The cut leaves half of one plane on each side, and a face that ends in a whole plane can have very different values.", "The slab is bare and stoichiometric. A learned potential (PET-OMat) chose its cut and starting positions, from which r²SCAN relaxed it, with its middle held. A reconstruction may have been missed, and no other thickness was tried.", "The values leave out spin–orbit coupling."], "values": {"surface_energy_J_per_m2": 0.95, "work_function_eV": 3.12, "tensile_surface_stress_averaged_over_directions_N_per_m": 1.7, "outer_atoms_move_out_from_slab_middle_A": {"Sr": -0.33}}, "structure": {"origin_choice": 2, "cell": {"a": 4.698, "c": 10.368}, "sites": [["Sr", "2c", 0.25, 0.25, 0.2439], ["Ir", "2c", 0.25, 0.25, 0.6249], ["Pt", "2a", 0.75, 0.25, 0], ["Sn", "2b", 0.75, 0.25, 0.5], ["Sn", "2c", 0.25, 0.25, 0.8753]], "relaxed_in": "r²SCAN", "starting_structure": "a calculated one from the Open Quantum Materials Database", "slab": {"atoms": 30, "thickness_A": 12.8, "surface_cell": {"a": 4.7, "b": 11.38, "gamma": 90.0}}}, "ground_state": {"method": "r²SCAN", "program": "dft", "energy_above_hull_meV_per_atom": 20, "magnetic_order": "none"}, "notes_on_the_results": {"notes": ["The cut breaks 18.7 Sr–Sn (3.54 to 3.55 Å), 7.5 Sr–Ir (3.59 Å), 3.7 Ir–Sn (2.68 Å), 3.7 Pt–Sn (2.68 Å) and 3.7 Sr–Pt (3.45 Å) bonds per nm², for the two new faces together.", "Another cut of this face gives 0.98 J/m², as the mean of its two sides."]}, "run_times": {"this_property": ["The learned potential PET-OMat, first guess at the structure, which DFT may not use (10 atoms): 8 s on 4 vCPUs (Intel Xeon).", "The learned potential PET-OMat, screening and relaxations of candidate slabs, 3 runs (at most 112 atoms): from 60 s (1 face) to 4.8 min (13 faces) on 16 vCPUs, summing to 7.0 min.", "r²SCAN relaxation in a fixed cell, 5 runs (cell with vacuum): from 37 s (30 atoms, 32 k-points, 5 steps) to 2.5 min (40 atoms, 32 k-points, 5 steps) on 16 vCPUs (Intel Xeon), summing to 6.7 min.", "r²SCAN single point, 9 runs: from 14 s (10 atoms, 1,008 k-points) to 2.9 min (40 atoms, 72 k-points, cell with vacuum) on 16 vCPUs (Intel Xeon), summing to 12 min.", "Together these used 6.9 vCPU-hours.", "These runs were for 5 cuts of its faces together."]}}